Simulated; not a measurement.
{"formula": "Hf3Pt2CuZn3", "space_group": "P-62m", "property": "orbital make-up of the electronic states", "method": {"name": "r²SCAN, with Löwdin's projections of the states", "program": "our DFT code", "known_error": "In our tests on 61 crystals, our DFT code and VASP agreed within 0.05 eV on a centre and 1 point on a share nine times in ten, but another choice of orbitals often changes a share by 10 to 60% of itself, and typically moves a centre by 0.1 eV, or by 0.3 for an early metal's d and 0.7 for a metal's p."}, "notes": ["Our DFT code projects the states on free atoms' orbitals, made orthogonal by Löwdin's method, and our own script averages over energy, so counts and shares are approximate.", "A shell's centre is the mean energy of the middle 80% of its filled states, over all its element's atoms, and its marks are the means around their 10% and 90% points. Its count includes its share of the bonds, so a formally empty shell has one too.", "In our tests against measurement (in arXiv:1505.05245 and arXiv:2007.11150), r²SCAN put the d states of Zn and Cd 1.6 to 3.2 eV too high.", "Energies are from the Fermi level, and states are counted down to −12 eV, or −17 for Hf 5d and Zn 3d. A shell may have gaps between its marks, so its centre is a mean and needn't be a level. Weight in a distant band can pull a mark far out, and the centre too.", "Densities of states are of both spins, and are converged to about 5%, except beside narrow peaks and in dips. Those at the Fermi level are averaged over about 0.1 eV, so beside a steep edge they take in its tail.", "The rest of the states lies in shells that aren't named, such as most elements' outer s, or in no orbital, as between the atoms. Most metals' empty p shells aren't projected on, so their neighbours' counts and shares take in part of that weight.", "These states are calculated without spin–orbit coupling, which would split Hf 5d and Pt 5d."], "structure": {"cell": {"a": 7.136, "c": 3.391}, "sites": [["Hf", "3f", 0.4025, 0, 0], ["Pt", "2d", "1/3", "2/3", 0.5], ["Cu", "1a", 0, 0, 0], ["Zn", "3g", 0.7462, 0, 0.5]], "relaxed_in": "r²SCAN", "starting_structure": "a calculated one from the Open Quantum Materials Database"}, "values": {"filled_shells": {"Hf 5d": {"electrons_per_atom": 3.3, "centre_eV": -2.74, "lower_mark_eV": -6.1, "upper_mark_eV": -0.3}, "Pt 5d": {"electrons_per_atom": 8.9, "centre_eV": -4.34, "lower_mark_eV": -5.7, "upper_mark_eV": -2.8}, "Cu 3d": {"electrons_per_atom": 9.7, "centre_eV": -3.34, "lower_mark_eV": -4.2, "upper_mark_eV": -2.7}, "Zn 3d": {"electrons_per_atom": 9.9, "centre_eV": -7.3, "lower_mark_eV": -7.5, "upper_mark_eV": -6.8}}, "states_at_the_fermi_level_per_eV_per_atom": 0.6, "mean_states_per_eV_per_atom_in_ranges_from_the_fermi_level": {"−1.5 to 0 eV": 0.54, "−0.3 to 0 eV": 0.59, "0 to 0.3 eV": 0.47, "0 to 1.5 eV": 0.42}, "shares_at_the_fermi_level_percent": {"Hf 5d": 54, "Pt 5d": 7, "Cu 3d": 2, "Zn 3d": 1, "the rest": 36}, "states_at_the_fermi_level_per_eV_per_atom_of_its_element": {"Hf 5d": 0.96, "Pt 5d": 0.19, "Cu 3d": 0.11, "Zn 3d": 0.012}}, "ground_state": {"method": "r²SCAN", "program": "our DFT code", "energy_above_hull_meV_per_atom": 0, "magnetic_order": "none"}, "notes_on_the_results": {"notes": ["Within 1.5 eV of the Fermi level the density of states, per eV and atom and averaged over about 0.1 eV, is highest (0.70) at +1.35 eV. Within 1.5 eV of the Fermi level it is lowest (0.20) at +0.50 eV."]}, "run_times": {"this_property": ["Our DFT code, r²SCAN single point with density of states (9 atoms, 396 k-points, 2,299-point k-mesh for the density of states): 28 s on 16 vCPUs (AMD EPYC)."]}}